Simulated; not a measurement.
{"material": "Si₀.₉₆₈₇₅Sn₀.₀₃₁₂₅/Si₀.₇₅Ge₀.₂₅ on Si₀.₂₅Ge₀.₇₅(001)", "family": "junctions of silicon, germanium and tin", "design": {"substrate": "Si0.25Ge0.75", "face": "001", "first": "Si0.96875Sn0.03125", "second": "Si0.75Ge0.25"}, "junction": "Si₀.₉₆₈₇₅Sn₀.₀₃₁₂₅/Si₀.₇₅Ge₀.₂₅ on Si₀.₂₅Ge₀.₇₅(001)", "substrate": "Si0.25Ge0.75", "face": "001", "method": "VASP. Each layer is strained to the substrate's lattice and relaxed in r²SCAN+rVV10. Its band edges are HSE06's, plus the shift that spin–orbit coupling gives the valence edge in r²SCAN. A superlattice of the two, relaxed in r²SCAN, lines them up. An alloy's conduction edge is the centre of its lowest unfolded valley. Its valence edge comes from the centre of its cell's three top levels, split again by the standard three-band formula, with its parents' calculated splitting under this strain and the cell's own strength of spin–orbit coupling.", "check_against_measurements": {"summary": "Against 19 measured junctions on (001), the barrier for holes missed by 0.10 eV on average, which passed narrowly. Most were measured by only one laboratory each, 17 have pure silicon as one side, and only three differ in tin, by up to 10%. The four barriers for electrons all join silicon to alloys with at most 35% germanium, so those in germanium-rich or tin alloys are unchecked, as are junctions of germanium with its tin alloys, the (110) face and the gaps.", "properties": {"barrier for holes": {"bar": "met", "least_change_taken_as_resolved": "0.2 eV"}, "barrier for electrons": {"bar": "missed, with only four measured junctions against the six needed, though those were 0.05 eV off on average", "least_change_taken_as_resolved": "0.2 eV"}}}, "limits": "The atoms are at rest and the interfaces abrupt. Each layer is taken as coherent and uniform, whether or not it could be grown so. This method's gaps are mostly too small, by up to about 0.3 eV in cubic III–V compounds, 0.5 in cubic II–VI ones and 0.9 in ZnO, so it can close a narrow gap that is really open. Against the centre of the top levels in cells of 256 atoms, in r²SCAN without spin–orbit coupling, an alloy's valence edge was mostly within 0.04 eV, but up to 0.12 too low in alloys of very unlike anions, whose highest, partly localised level lay up to 0.18 above it. The small cell also mixes the valleys, so the conduction edge can lie 0.3 eV above the cell's lowest level, and is then uncertain by about 0.1.", "definition": "A barrier is the step in energy that a carrier meets in passing from the first layer into the second, as the mean of the superlattice's two interfaces. For electrons it is the second layer's conduction edge less the first's, and for holes the first layer's valence edge less the second's.", "barriers_eV": {"HSE06": {"electrons": 0.127, "holes": -0.077}, "HSE06 with spin–orbit coupling": {"electrons": 0.127, "holes": -0.082}}, "alignment_as_calculated": "of type II, with electrons in the first layer and holes in the second, whose edges lie 0.58 eV apart, though its smaller barrier is near enough to zero for the method's error to change the type", "first_layer": {"material": "Si0.96875Sn0.03125", "cell": "one special quasirandom structure of 32 atoms", "unstrained_a_by_Vegards_law_A": 5.466, "mean_strain_in_plane_percent": 2.38, "strain_along_growth_axis_percent": -1.86, "mean_tensile_stress_in_plane_GPa": 4.0, "mean_bond_lengths_A": {"Si–Si": 2.381, "Si–Sn": 2.54}, "band_gap_eV": {"HSE06": 0.663, "HSE06 with spin–orbit coupling": 0.659}, "HSE06_valleys_above_conduction_edge_eV": {"Δ": [0.4, 0.4, 0.0], "X": [0.5, 0.5, 0.17], "L": [1.05, 1.05, 1.05, 1.05], "Γ": [2.2]}, "splitting_of_top_two_valence_bands_from_its_parents_under_this_strain_eV": 0.276, "small_cells_own_highest_level_above_the_valence_edge_eV": -0.027, "structure_before_relaxing": {"cell_A": [[7.914, 0.0, 0.0], [0.0, 7.914, 0.0], [0.0, 0.0, 10.693]], "symbols": ["Si", "Si", "Si", "Si", "Si", "Si", "Si", "Si", "Si", "Si", "Si", "Si", "Si", "Si", "Si", "Si", "Si", "Si", "Si", "Si", "Si", "Si", "Si", "Si", "Si", "Si", "Si", "Si", "Si", "Sn", "Si", "Si"], "positions_A": [[0.0, 0.0, 0.668], [1.978, 0.0, 2.005], [1.978, 1.978, 3.342], [0.0, 1.978, 4.678], [0.0, 0.0, 6.015], [1.978, 0.0, 7.352], [1.978, 1.978, 8.688], [0.0, 1.978, 10.025], [0.0, 3.957, 0.668], [1.978, 3.957, 2.005], [1.978, 5.935, 3.342], [0.0, 5.935, 4.678], [0.0, 3.957, 6.015], [1.978, 3.957, 7.352], [1.978, 5.935, 8.688], [0.0, 5.935, 10.025], [3.957, 0.0, 0.668], [5.935, 0.0, 2.005], [5.935, 1.978, 3.342], [3.957, 1.978, 4.678], [3.957, 0.0, 6.015], [5.935, 0.0, 7.352], [5.935, 1.978, 8.688], [3.957, 1.978, 10.025], [3.957, 3.957, 0.668], [5.935, 3.957, 2.005], [5.935, 5.935, 3.342], [3.957, 5.935, 4.678], [3.957, 3.957, 6.015], [5.935, 3.957, 7.352], [5.935, 5.935, 8.688], [3.957, 5.935, 10.025]]}, "structure_after_relaxing": {"cell_A": [[7.914, 0.0, 0.0], [0.0, 7.914, 0.0], [0.0, 0.0, 10.729]], "symbols": ["Si", "Si", "Si", "Si", "Si", "Si", "Si", "Si", "Si", "Si", "Si", "Si", "Si", "Si", "Si", "Si", "Si", "Si", "Si", "Si", "Si", "Si", "Si", "Si", "Si", "Si", "Si", "Si", "Si", "Sn", "Si", "Si"], "positions_A": [[0.019, -0.0, 0.699], [1.978, 0.0, 2.012], [1.978, 1.959, 3.324], [0.02, 1.962, 4.666], [0.004, -0.0, 6.036], [1.978, -0.0, 7.376], [1.978, 1.975, 8.716], [0.016, 1.958, 10.086], [-0.001, 3.957, 0.67], [1.978, 3.957, 2.007], [1.978, 5.955, 3.324], [0.02, 5.952, 4.666], [0.116, 3.957, 5.94], [1.978, 3.957, 7.372], [1.978, 5.939, 8.716], [0.016, 5.956, 10.086], [3.938, -0.0, 0.699], [5.935, -0.0, 2.016], [5.935, 1.98, 3.353], [3.937, 1.962, 4.666], [3.953, 0.0, 6.036], [5.935, 0.0, 7.381], [5.935, 1.862, 8.813], [3.94, 1.958, 10.086], [3.958, 3.957, 0.67], [5.935, 3.957, 2.012], [5.935, 5.934, 3.353], [3.937, 5.952, 4.666], [3.841, 3.957, 5.94], [5.935, 3.957, 7.376], [5.935, 6.051, 8.813], [3.94, 5.956, 10.086]]}}, "second_layer": {"material": "Si0.75Ge0.25", "cell": "one special quasirandom structure of 32 atoms", "unstrained_a_by_Vegards_law_A": 5.486, "mean_strain_in_plane_percent": 2.01, "strain_along_growth_axis_percent": -1.72, "mean_tensile_stress_in_plane_GPa": 3.5, "mean_bond_lengths_A": {"Ge–Ge": 2.45, "Si–Ge": 2.41, "Si–Si": 2.377}, "band_gap_eV": {"HSE06": 0.713, "HSE06 with spin–orbit coupling": 0.704}, "HSE06_valleys_above_conduction_edge_eV": {"Δ": [0.35, 0.36, 0.0], "X": [0.43, 0.46, 0.16], "L": [0.82, 0.83, 0.82, 0.83], "Γ": [2.16]}, "splitting_of_top_two_valence_bands_from_its_parents_under_this_strain_eV": 0.227, "small_cells_own_highest_level_above_the_valence_edge_eV": 0.003, "structure_before_relaxing": {"cell_A": [[7.914, 0.0, 0.0], [0.0, 7.914, 0.0], [0.0, 0.0, 10.769]], "symbols": ["Si", "Si", "Si", "Ge", "Ge", "Si", "Si", "Si", "Si", "Si", "Si", "Si", "Ge", "Si", "Ge", "Si", "Si", "Si", "Si", "Si", "Ge", "Si", "Si", "Si", "Si", "Ge", "Ge", "Si", "Si", "Ge", "Si", "Si"], "positions_A": [[0.0, 0.0, 0.673], [1.978, 0.0, 2.019], [1.978, 1.978, 3.365], [0.0, 1.978, 4.712], [0.0, 0.0, 6.058], [1.978, 0.0, 7.404], [1.978, 1.978, 8.75], [0.0, 1.978, 10.096], [0.0, 3.957, 0.673], [1.978, 3.957, 2.019], [1.978, 5.935, 3.365], [0.0, 5.935, 4.712], [0.0, 3.957, 6.058], [1.978, 3.957, 7.404], [1.978, 5.935, 8.75], [0.0, 5.935, 10.096], [3.957, 0.0, 0.673], [5.935, 0.0, 2.019], [5.935, 1.978, 3.365], [3.957, 1.978, 4.712], [3.957, 0.0, 6.058], [5.935, 0.0, 7.404], [5.935, 1.978, 8.75], [3.957, 1.978, 10.096], [3.957, 3.957, 0.673], [5.935, 3.957, 2.019], [5.935, 5.935, 3.365], [3.957, 5.935, 4.712], [3.957, 3.957, 6.058], [5.935, 3.957, 7.404], [5.935, 5.935, 8.75], [3.957, 5.935, 10.096]]}, "structure_after_relaxing": {"cell_A": [[7.914, 0.0, 0.0], [0.0, 7.914, 0.0], [0.0, 0.0, 10.783]], "symbols": ["Si", "Si", "Si", "Ge", "Ge", "Si", "Si", "Si", "Si", "Si", "Si", "Si", "Ge", "Si", "Ge", "Si", "Si", "Si", "Si", "Si", "Ge", "Si", "Si", "Si", "Si", "Ge", "Ge", "Si", "Si", "Ge", "Si", "Si"], "positions_A": [[0.003, 0.008, 0.68], [1.986, -0.003, 2.011], [2.006, 1.978, 3.327], [0.003, 1.969, 4.67], [0.005, -0.021, 6.095], [1.983, 0.024, 7.445], [1.983, 1.977, 8.771], [0.01, 1.976, 10.109], [0.023, 3.951, 0.653], [1.982, 3.96, 2.003], [1.982, 5.936, 3.349], [0.032, 5.942, 4.699], [0.027, 3.975, 6.064], [2.007, 3.932, 7.422], [1.988, 5.936, 8.778], [-0.017, 5.939, 10.136], [3.953, 0.004, 0.675], [5.927, 0.025, 1.999], [5.906, 1.957, 3.354], [3.952, 1.996, 4.691], [3.952, 0.007, 6.072], [5.931, -0.003, 7.46], [5.932, 1.958, 8.796], [3.948, 1.972, 10.114], [3.933, 3.954, 0.648], [5.932, 3.931, 1.99], [5.931, 5.957, 3.377], [3.924, 5.918, 4.719], [3.932, 3.951, 6.044], [5.906, 3.961, 7.439], [5.929, 5.957, 8.804], [3.976, 5.943, 10.141]]}}, "superlattice_before_relaxing": {"cell_A": [[7.914, 0.0, 0.0], [0.0, 7.914, 0.0], [0.0, 0.0, 32.269]], "symbols": ["Si", "Si", "Si", "Si", "Si", "Si", "Si", "Si", "Si", "Si", "Si", "Si", "Si", "Si", "Si", "Si", "Si", "Si", "Si", "Si", "Si", "Si", "Si", "Si", "Si", "Si", "Si", "Si", "Si", "Sn", "Si", "Si", "Si", "Si", "Si", "Si", "Si", "Si", "Si", "Si", "Si", "Si", "Si", "Si", "Si", "Si", "Si", "Si", "Si", "Si", "Si", "Ge", "Ge", "Si", "Si", "Si", "Si", "Si", "Si", "Si", "Ge", "Si", "Ge", "Si", "Si", "Si", "Si", "Si", "Ge", "Si", "Si", "Si", "Si", "Ge", "Ge", "Si", "Si", "Ge", "Si", "Si", "Si", "Si", "Si", "Ge", "Si", "Si", "Si", "Si", "Si", "Si", "Si", "Si", "Si", "Ge", "Ge", "Si"], "positions_A": [[0.019, 0.0, 0.699], [1.978, 0.0, 2.012], [1.978, 1.959, 3.324], [0.02, 1.962, 4.666], [0.004, 0.0, 6.036], [1.978, 0.0, 7.376], [1.978, 1.975, 8.716], [0.016, 1.958, 10.086], [7.913, 3.957, 0.67], [1.978, 3.957, 2.007], [1.978, 5.955, 3.324], [0.02, 5.952, 4.666], [0.116, 3.957, 5.94], [1.978, 3.957, 7.372], [1.978, 5.939, 8.716], [0.016, 5.956, 10.086], [3.938, 0.0, 0.699], [5.935, 0.0, 2.016], [5.935, 1.98, 3.353], [3.937, 1.962, 4.666], [3.953, 0.0, 6.036], [5.935, 0.0, 7.381], [5.935, 1.862, 8.813], [3.94, 1.958, 10.086], [3.958, 3.957, 0.67], [5.935, 3.957, 2.012], [5.935, 5.934, 3.353], [3.937, 5.952, 4.666], [3.841, 3.957, 5.94], [5.935, 3.957, 7.376], [5.935, 6.051, 8.813], [3.94, 5.956, 10.086], [0.019, 0.0, 11.428], [1.978, 0.0, 12.741], [1.978, 1.959, 14.053], [0.02, 1.962, 15.395], [7.913, 3.957, 11.399], [1.978, 3.957, 12.736], [1.978, 5.955, 14.053], [0.02, 5.952, 15.395], [3.938, 0.0, 11.428], [5.935, 0.0, 12.745], [5.935, 1.98, 14.082], [3.937, 1.962, 15.395], [3.958, 3.957, 11.399], [5.935, 3.957, 12.741], [5.935, 5.934, 14.082], [3.937, 5.952, 15.395], [0.003, 0.008, 16.773], [1.986, 7.911, 18.104], [2.006, 1.978, 19.42], [0.003, 1.969, 20.764], [0.005, 7.893, 22.188], [1.983, 0.024, 23.538], [1.983, 1.977, 24.864], [0.01, 1.976, 26.202], [0.023, 3.951, 16.746], [1.982, 3.96, 18.097], [1.982, 5.936, 19.443], [0.032, 5.942, 20.792], [0.027, 3.975, 22.158], [2.007, 3.932, 23.516], [1.988, 5.936, 24.872], [7.897, 5.939, 26.229], [3.953, 0.004, 16.768], [5.927, 0.025, 18.092], [5.906, 1.957, 19.447], [3.952, 1.996, 20.785], [3.952, 0.007, 22.166], [5.931, 7.911, 23.554], [5.932, 1.958, 24.889], [3.948, 1.972, 26.207], [3.933, 3.954, 16.742], [5.932, 3.931, 18.084], [5.931, 5.957, 19.471], [3.924, 5.918, 20.812], [3.932, 3.951, 22.138], [5.906, 3.961, 23.532], [5.929, 5.957, 24.898], [3.976, 5.943, 26.235], [0.003, 0.008, 27.557], [1.986, 7.911, 28.888], [2.006, 1.978, 30.203], [0.003, 1.969, 31.547], [0.023, 3.951, 27.53], [1.982, 3.96, 28.88], [1.982, 5.936, 30.226], [0.032, 5.942, 31.576], [3.953, 0.004, 27.552], [5.927, 0.025, 28.876], [5.906, 1.957, 30.23], [3.952, 1.996, 31.568], [3.933, 3.954, 27.525], [5.932, 3.931, 28.867], [5.931, 5.957, 30.254], [3.924, 5.918, 31.596]]}, "superlattice_after_relaxing": {"cell_A": [[7.914, 0.0, 0.0], [0.0, 7.914, 0.0], [0.0, 0.0, 32.269]], "symbols": ["Si", "Si", "Si", "Si", "Si", "Si", "Si", "Si", "Si", "Si", "Si", "Si", "Si", "Si", "Si", "Si", "Si", "Si", "Si", "Si", "Si", "Si", "Si", "Si", "Si", "Si", "Si", "Si", "Si", "Sn", "Si", "Si", "Si", "Si", "Si", "Si", "Si", "Si", "Si", "Si", "Si", "Si", "Si", "Si", "Si", "Si", "Si", "Si", "Si", "Si", "Si", "Ge", "Ge", "Si", "Si", "Si", "Si", "Si", "Si", "Si", "Ge", "Si", "Ge", "Si", "Si", "Si", "Si", "Si", "Ge", "Si", "Si", "Si", "Si", "Ge", "Ge", "Si", "Si", "Ge", "Si", "Si", "Si", "Si", "Si", "Ge", "Si", "Si", "Si", "Si", "Si", "Si", "Si", "Si", "Si", "Ge", "Ge", "Si"], "positions_A": [[0.0, -0.023, 0.677], [1.983, 0.0, 1.97], [1.979, 1.95, 3.31], [0.021, 1.958, 4.656], [0.003, -0.0, 6.032], [1.978, 0.001, 7.373], [1.978, 1.974, 8.714], [0.02, 1.956, 10.089], [7.917, 3.978, 0.689], [1.983, 3.956, 2.012], [1.984, 5.964, 3.311], [0.022, 5.956, 4.655], [0.117, 3.957, 5.93], [1.978, 3.956, 7.366], [1.978, 5.94, 8.713], [0.02, 5.959, 10.088], [3.957, 0.002, 0.654], [5.931, -0.006, 2.005], [5.935, 1.977, 3.342], [3.936, 1.958, 4.657], [3.954, 0.001, 6.036], [5.936, 0.0, 7.381], [5.935, 1.86, 8.817], [3.936, 1.956, 10.091], [3.954, 3.954, 0.665], [5.931, 3.962, 2.01], [5.93, 5.936, 3.352], [3.935, 5.956, 4.665], [3.839, 3.955, 5.933], [5.936, 3.957, 7.374], [5.935, 6.054, 8.816], [3.937, 5.958, 10.089], [0.027, 0.0, 11.44], [1.977, -0.001, 12.781], [1.976, 1.984, 14.078], [0.005, 1.979, 15.41], [7.914, 3.957, 11.396], [1.976, 3.959, 12.735], [1.975, 5.931, 14.084], [0.0, 5.936, 15.417], [3.928, -0.0, 11.442], [5.936, 0.001, 12.743], [5.936, 1.981, 14.076], [3.951, 1.981, 15.403], [3.956, 3.958, 11.399], [5.937, 3.957, 12.735], [5.938, 5.934, 14.074], [3.956, 5.934, 15.4], [0.002, 0.004, 16.753], [1.989, 7.911, 18.081], [2.009, 1.975, 19.404], [0.002, 1.967, 20.748], [0.004, 7.894, 22.184], [1.984, 0.025, 23.537], [1.984, 1.978, 24.867], [0.012, 1.976, 26.208], [0.026, 3.954, 16.733], [1.983, 3.961, 18.085], [1.984, 5.939, 19.43], [0.033, 5.944, 20.783], [0.027, 3.974, 22.151], [2.008, 3.931, 23.513], [1.989, 5.936, 24.874], [7.899, 5.939, 26.236], [3.954, -0.002, 16.732], [5.923, 0.019, 18.069], [5.903, 1.956, 19.425], [3.953, 1.995, 20.773], [3.953, 0.008, 22.162], [5.93, 7.911, 23.556], [5.932, 1.957, 24.895], [3.946, 1.971, 26.216], [3.93, 3.96, 16.722], [5.93, 3.937, 18.066], [5.929, 5.959, 19.461], [3.923, 5.919, 20.805], [3.932, 3.949, 22.131], [5.905, 3.961, 23.532], [5.928, 5.957, 24.904], [3.975, 5.944, 26.246], [0.006, 0.009, 27.563], [1.98, 7.912, 28.909], [2.002, 1.981, 30.228], [0.002, 1.978, 31.593], [0.025, 3.95, 27.54], [1.982, 3.959, 28.897], [1.978, 5.933, 30.249], [0.026, 5.934, 31.611], [3.951, 0.005, 27.569], [5.934, 0.027, 28.885], [5.912, 1.957, 30.248], [3.955, 1.978, 31.588], [3.932, 3.953, 27.537], [5.933, 3.928, 28.879], [5.937, 5.958, 30.262], [3.932, 5.935, 31.607]]}, "run_times": ["r²SCAN+rVV10 relaxation of a strained layer in VASP, 2 runs (32 atoms): 936 to 1,113 s each on 16 vCPUs (AMD EPYC).", "r²SCAN and HSE06 levels of a strained layer in VASP, 2 runs (32 atoms): 510 to 810 s each on 16 vCPUs (AMD EPYC).", "r²SCAN levels of a strained layer, without and with spin–orbit coupling, in VASP, 2 runs (32 atoms): 248 to 360 s each on 16 vCPUs (Intel Xeon).", "r²SCAN relaxation of the superlattice in VASP (96 atoms): 917 s on 60 vCPUs (AMD EPYC)."]}